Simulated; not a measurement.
{"formula": "Sr4N2F5", "space_group": "Immm", "property": "magnetic ground state among collinear orders", "method": {"name": "r²SCAN", "program": "dft", "known_error": "On oxides and halides that come out as metals without a U in our tests, it told rightly whether a magnet has a net moment or is an antiferromagnet in 25 of 44, and gave moments to 32 of 38 that have no magnetic order. Its competing phases and elements may have used any of our builds. Put on one zero, their energies agreed within 0.13 meV per atom in nine of ten, but about one magnetic run in fifty ended in another state."}, "notes": ["The moments are spins alone, and a site's is that within a sphere whose radius is about 0.4 of its atom's shortest bond.", "Without a U, r²SCAN can turn an insulating oxide or halide with moments into a metal.", "r²SCAN can give a metal moments that are too large, or that the real one lacks, and can choose the wrong order."], "caution": "Some of these results are doubtful; see the notes after them.", "structure": {"cell": {"a": 3.741, "b": 6.854, "c": 14.886}, "sites": [["Sr", "4g", 0, 0.2577, 0], ["Sr", "4i", 0, 0, 0.2939], ["N", "4i", 0, 0, 0.4549], ["F", "2b", 0, 0.5, 0.5], ["F", "8l", 0, 0.2579, 0.1757]], "relaxed_in": "r²SCAN", "starting_structure": "a calculated one from the Alexandria database"}, "values": {"magnetic_order": "ferromagnetic", "kind_of_order_is_decided_in_this_method": false, "net_moment_μB_per_formula_unit": 1.0, "magnetisation_T": 0.061, "site_moments_μB": {"N": 0.21}, "spin_polarisation_at_fermi_level_percent": -100, "whole_band_gap_of_the_insulating_spin_eV": 1.53, "list_of_orders": [{"order": "spins opposed in none of the N–N pairs at 3.74 Å, none at 6.85 Å and all at 7.24 Å", "energy_meV_per_magnetic_atom": -0.2}, {"order": "spins opposed in none of the N–N pairs at 3.74 Å, all at 6.85 Å and half at 7.24 Å", "energy_meV_per_magnetic_atom": -0.1}, {"order": "parallel spins", "energy_meV_per_magnetic_atom": 0}, {"order": "spins opposed in all of the N–N pairs at 3.74 Å, all at 6.85 Å and half at 7.24 Å", "energy_meV_per_magnetic_atom": 27}]}, "ground_state": {"method": "r²SCAN", "program": "dft", "energy_above_hull_meV_per_atom": 107}, "notes_on_the_results": {"notes": ["By their coarse meshes of k-points, the list's energies can be several meV off.", "The polarisation is averaged over about 0.1 eV, and is negative since it favours the minority spin.", "The magnetic order is undecided, since the lowest states are too close to rank with confidence. One of them has opposed spins and no net moment, and the values are for another.", "No state is clearly lower than this one, of those found from seven collinear starts. The list's distances and energies, per N, are from rougher runs with fewer k-points, on the structure relaxed from parallel spins. With the full k-points, and relaxed only where that promised a gain, the best other state lies 0.1 meV per N lower. That is so slight that parallel spins are shown by convention. The list leaves out further states, from +27 up.", "It is a half-metal, with its gap in the majority spin."]}}